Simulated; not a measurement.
{"formula": "TmNi4Cd", "space_group": "F-43m", "property": "surface energy and work function", "of": {"face": "(1 1 1)", "terminations": ["Cd, with Ni at 0.49 Å beneath it as cut", "3 Ni, with Tm at 1.50 Å beneath it as cut"]}, "method": {"name": "r²SCAN on a slab", "program": "our DFT code", "known_error": "In our r²SCAN tests, work functions were 0.2 eV too low on average and up to 0.7 (37 faces of 16 crystals), and five elements' mean surface energies within 21% of measurement; compounds' are untested."}, "notes": ["The slab has no spin, so any moment that Ni would take up at the face is left out.", "The surface stress is rough: in our test on one face of a metal, it went from 0.8 to 1.9 N/m with the mesh and the thickness.", "The cut breaks 29.0 Ni–Cd (2.86 Å), 14.5 Ni–Ni (2.43 Å), 14.5 Tm–Ni (2.87 Å) and 4.8 Tm–Cd (2.99 Å) bonds per nm², for the two new faces together.", "The slab's two sides differ, so its energy and stress are their means, and any pair of numbers is in the order of the terminations.", "The slab is bare and stoichiometric. A learned potential (PET-OMat) chose its cut and starting positions, from which r²SCAN relaxed it, with its middle held. A reconstruction may have been missed, and no other thickness was tried.", "The remaining notes are on the crystal's structure and ground state.", "Tm is calculated as trivalent, with its 4f electrons held in the core, so their moment and levels are left out. Its PAW file is pslibrary's, regenerated with an added f projector that was set by agreement with VASP."], "caution": "The crystal's structure or ground state is in some doubt; see the notes after the results.", "structure": {"cell": {"a": 6.914}, "sites": [["Tm", "4a", 0, 0, 0], ["Ni", "16e", 0.6241, 0.6241, 0.6241], ["Cd", "4c", 0.25, 0.25, 0.25]], "relaxed_in": "r²SCAN", "starting_structure": "a calculated one from the Materials Project", "slab": {"atoms": 18, "thickness_A": 12.0, "surface_cell": {"a": 4.89, "b": 4.89, "gamma": 120.0}}}, "values": {"mean_surface_energy_J_per_m2": 1.93, "work_function_eV": [4.43, 4.81], "mean_tensile_surface_stress_averaged_over_directions_N_per_m": 1.3, "outer_atoms_move_out_from_slab_middle_A": [{"Cd": 0.04}, {"Ni": -0.12}]}, "ground_state": {"method": "r²SCAN", "program": "our DFT code", "energy_above_hull_meV_per_atom": 0, "magnetic_order_without_4f_moments": "none", "kind_of_order_is_decided_in_this_method": false}, "notes_on_the_results": {"notes": ["Another cut of this face gives 1.95 J/m², as the mean of its two sides.", "The remaining notes are on the crystal's structure and ground state.", "A rougher run with a net moment of 1 μB held in the primitive cell lay 6.0 meV per atom lower, so a state with moments probably lies lower."]}, "run_times": {"this_property": ["The learned potential PET-OMat, first guess at the structure, which DFT may not use (6 atoms): 11 s on 4 vCPUs (AMD EPYC).", "The learned potential PET-OMat, screening and relaxations of candidate slabs, 3 runs (at most 96 atoms): from 35 s (1 face) to 2.9 min (7 faces) on 16 vCPUs (AMD EPYC), summing to 4.2 min.", "Our DFT code, r²SCAN relaxation in a fixed cell, 7 runs (cell with vacuum, 4 steps): from 17 s (18 atoms, 64 k-points) to 1.9 min (36 atoms, 40 k-points) on 16 vCPUs (AMD EPYC), summing to 7.0 min.", "Our DFT code, r²SCAN single point, 9 runs: from 23 s (18 atoms, 144 k-points, cell with vacuum) to 2.1 min (36 atoms, 84 k-points, cell with vacuum) on 16 vCPUs (AMD EPYC), summing to 11 min.", "Our DFT code, r²SCAN single point, 3 runs (6 atoms): from 96 s (2,448 k-points) to 2.0 min (2,592 k-points) on 4 vCPUs (AMD EPYC), summing to 5.4 min.", "Together these used 6.3 vCPU-hours.", "These runs were for 7 cuts of its faces together."]}}